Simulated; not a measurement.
{"formula": "AgZn2WO6", "space_group": "P1", "property": "band gap and magnetic moments under pressure", "method": {"name": "r²SCAN, from cells of slightly less and more volume with the shape and atoms relaxed, at 0 K", "program": "dft", "known_error": "In our tests of r²SCAN on nine mostly stiff crystals without moments, the gap's dE/d ln V was on average 1.0 eV from the measured one and its dE/dP 7 meV per GPa, though a soft crystal's error per GPa can be many times that, and those tests say nothing of a magnet's slopes."}, "notes": ["The slopes leave out spin–orbit coupling, which can change them.", "The remaining notes are on the crystal's structure and ground state.", "r²SCAN can choose the wrong magnetic order, or give one to a crystal that really has none."], "caution": "Some of these results are doubtful; see the notes after them.", "values": {"gap_slope_with_pressure_meV_per_GPa": null, "gap_slope_with_log_volume_eV": null, "least_direct_gap_slope_with_log_volume_eV": -0.25, "log_moment_slope_with_log_volume": 0.47, "hydrostatic_bulk_modulus_GPa": 68.5}, "structure": {"cell": {"a": 5.056, "b": 5.479, "c": 5.577, "alpha": 115.8, "beta": 115.7, "gamma": 89.36}, "sites": [["Ag", "1a", 0, 0, 0], ["Zn", "1a", 0.1709, 0.6865, 0.4522], ["Zn", "1a", 0.783, 0.1769, 0.4634], ["W", "1a", 0.4874, 0.4973, 0.9928], ["O", "1a", 0.1687, 0.2158, 0.8346], ["O", "1a", 0.2528, 0.7138, 0.8367], ["O", "1a", 0.4952, 0.6955, 0.369], ["O", "1a", 0.5648, 0.3355, 0.6704], ["O", "1a", 0.8174, 0.3347, 0.2106], ["O", "1a", 0.8599, 0.8263, 0.2116]], "relaxed_in": "r²SCAN", "starting_structure": "a calculated one from the Materials Project"}, "ground_state": {"method": "r²SCAN", "program": "dft", "energy_above_hull_meV_per_atom": 92, "band_gap_eV": 0.66, "band_gap_with_spin_orbit_eV": 0.65, "magnetic_order": "antiferromagnetic"}, "notes_on_the_results": {"notes": ["With 2% less and more volume (steps of 0.02 in ln V), and the shape and atoms relaxed, in the same magnetic order, the pressure changes by +1.30 and −1.44 GPa, which is a bulk modulus of 68.5 GPa. Each 1% of volume changes a by 0.06%, b by 0.15% and c by 0.32%, and the angles too.", "The r²SCAN gap changes by +37 meV when squeezed and by −26 meV when stretched. Those make no single slope. The squeezed side alone gives a dE/d ln V of −1.86 eV and the stretched side −1.30, and neither counts as a result.", "The least direct gap changes by +4 meV when squeezed and by −6 meV when stretched, so its dE/d ln V is −0.25 eV and its dE/dP is 3.6 meV per GPa.", "The integral of the spin density's size, which is 0.11 μB per atom, changes by −0.99% when squeezed and by +0.90% when stretched, so d ln m/d ln V is 0.47.", "A slope of under 1 eV in the volume is within the method's error, so even its sign is unsure.", "The remaining notes are on the crystal's structure and ground state.", "Without a U, the gap in r²SCAN of a compound with moments on an open d shell can be several times too narrow."]}, "run_times": {"this_property": ["r²SCAN relaxation in a fixed cell, 9 runs (20 atoms, 168 k-points, spin-polarised): from 2.0 min to 3.4 min (both of those: 5 steps) on 16 vCPUs (Intel Xeon), summing to 25 min.", "r²SCAN single point with band energies, 3 runs (20 atoms, 168 k-points, bands at 97 k-points, spin-polarised): 36 to 83 s each on 16 vCPUs, summing to 3.1 min.", "Together these used 7.4 vCPU-hours."]}}